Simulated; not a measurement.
{"formula": "Ca10(PO4)6Se", "space_group": "P-3", "property": "Seebeck coefficient against doping and temperature", "of": {"carriers": "holes"}, "method": {"name": "Boltzmann equation at a constant relaxation time, on r²SCAN's bands with spin–orbit coupling", "program": "The DFT code and BoltzTraP2 26.3.1", "known_error": "In our only tests with gaps over 1 eV in r²SCAN, on three oxides and TiCoSb, whose gaps reach 2.2 eV, it fell short of all 14 measured coefficients, typically by a third. Our checks add no k-points between the lines that a note describes, so a value can occasionally be off by several times what they show, above all where many bands cross near an edge, as in a supercell."}, "notes": ["Each mass is that of one parabolic band with as many holes and the same conductivity or Seebeck coefficient.", "While one sign of carrier conducts, the coefficient depends on how the relaxation time changes with energy, and not on its length. The second set of values has scattering in proportion to the density of states, which in doped crystals missed measurements by more, nearly always falling short, and sometimes had the wrong sign.", "The highest power factor is sought among the dopings of 10¹⁷ to 10²¹ per cm³ that give the coefficient the carriers' own sign, and leave the Fermi level within 0.5 eV of the gap.", "Doping only moves the Fermi level in the static crystal's bands, which is crude at 10²¹ per cm³. Phonon drag and polarons are left out, and whether the crystal can be so doped or so heated isn't calculated.", "The remaining notes are on the crystal's structure and ground state.", "The gap in r²SCAN is typically 20 to 30% too narrow, by our tests."], "caution": "Some of these results are doubtful; see the notes after them.", "values": {"net_doping_per_cm3": [1e+18, 1e+19, 1e+20, 1e+21], "seebeck_coefficient_microvolt_per_K": {"300 K": [686, 487, 288, 73], "600 K": [716, 518, 318, 110], "900 K": [736, 537, 338, 132]}, "seebeck_coefficient_with_scattering_by_density_of_states_microvolt_per_K": {"300 K": [669, 470, 271, 57], "600 K": [708, 510, 311, 104], "900 K": [731, 532, 333, 128]}, "seebeck_coefficient_by_axis_microvolt_per_K": {"a": {"300 K": [685, 486, 286, 71], "600 K": [716, 517, 318, 109], "900 K": [735, 537, 338, 131]}, "c": {"300 K": [760, 561, 360, 132], "600 K": [744, 546, 346, 129], "900 K": [750, 551, 352, 141]}}, "conductivity_over_relaxation_time_1e18_per_ohm_m_s": {"300 K": [0.0016, 0.016, 0.16, 1.1], "600 K": [0.0008, 0.008, 0.077, 0.58], "900 K": [0.00052, 0.0052, 0.051, 0.41]}, "conductivity_over_relaxation_time_by_axis_1e18_per_ohm_m_s": {"a": {"300 K": [0.0024, 0.024, 0.23, 1.6], "600 K": [0.0012, 0.012, 0.11, 0.85], "900 K": [0.00076, 0.0076, 0.074, 0.6]}, "c": {"300 K": [8.5e-05, 0.00085, 0.0085, 0.087], "600 K": [6.1e-05, 0.00061, 0.006, 0.053], "900 K": [4.4e-05, 0.00044, 0.0043, 0.037]}}, "fermi_level_below_the_valence_band_top_eV": {"300 K": [-0.17, -0.12, -0.05, 0.02], "600 K": [-0.39, -0.27, -0.15, -0.01], "900 K": [-0.61, -0.43, -0.25, -0.05]}, "conductivity_mass_in_electron_masses": {"300 K": [17, 17, 18, 26], "600 K": [35, 35, 36, 48], "900 K": [54, 54, 55, 69]}, "seebeck_mass_in_electron_masses": {"300 K": [4.4, 4.4, 4.3, 2.5], "600 K": [2.8, 2.8, 2.7, 2.0], "900 K": [2.2, 2.2, 2.1, 1.7]}, "highest_power_factor_over_relaxation_time_1e10_W_per_m_K2_s": {"300 K": 1.6, "600 K": 1.1, "900 K": 0.89}, "doping_at_that_power_factor_per_cm3": {"300 K": 3e+20, "600 K": 4e+20, "900 K": 5e+20}, "seebeck_coefficient_at_that_power_factor_microvolt_per_K": {"300 K": 206, "600 K": 206, "900 K": 202}, "gap_of_these_bands_eV": 4.1}, "structure": {"cell": {"a": 9.497, "c": 6.827}, "sites": [["Ca", "2d", "1/3", "2/3", 0.0124], ["Ca", "2d", "1/3", "2/3", 0.5204], ["Ca", "6g", 0.0128, 0.2626, 0.7496], ["P", "6g", 0.029, 0.4002, 0.2511], ["O", "6g", 0.0704, 0.3069, 0.4043], ["O", "6g", 0.0993, 0.3902, 0.0525], ["O", "6g", 0.1159, 0.5838, 0.302], ["O", "6g", 0.1569, 0.6734, 0.7551], ["Se", "1a", 0, 0, 0]], "relaxed_in": "r²SCAN", "starting_structure": "a measured one from the Crystallography Open Database"}, "ground_state": {"method": "r²SCAN", "program": "dft", "energy_above_hull_meV_per_atom": 0, "magnetic_order": "none"}, "notes_on_the_results": {"notes": ["The holes are so heavy that they may hop rather than move in bands, which the calculation assumes.", "The bands have a gap of 4.10 eV, against a gap of 4.19 eV without spin–orbit coupling.", "Within 0.3 eV of their top, the valence bands have maxima at Γ (one valley) and at Γ (one valley, 0.15 eV lower).", "The sums count the calculated bands' states within 1.2 eV of the band edges, with BoltzTraP2's limit on the Fermi function's argument (fd._FD_XMAX) set to 60. For the second set, our script finds the mean squared velocity at each energy in bins of 0.005 meV, on up to eight randomly shifted k-meshes.", "BoltzTraP2 interpolated the bands from 324 k-points that symmetry leaves distinct, and misses further points near the edges by about 1 meV. The crystal's lattice planes lie up to 8.2 Å apart, so each k-point near a band edge was put on a line of 16 across the zone, at right angles to those planes. As a check, the sums were repeated with lines of half as many, with other random shifts. That changes the given tables of Seebeck coefficients and conductivities by 1% or less, with a coefficient's size taken as at least 86 μV/K and at most 500.", "The values without an axis are for grains of all orientations side by side. It can conduct under 5% as well along c as it does at best, so the coefficient there is of little use."]}, "run_times": {"this_property": ["r²SCAN+SOC single point with band energies, 2 runs (41 atoms, 24 k-points): 50 s (bands at 20 k-points) and 1.8 min (bands at 67 k-points) on 16 vCPUs (AMD EPYC).", "r²SCAN+SOC single point with band energies, 2 runs (41 atoms, 24 k-points): 7.1 min (bands at 138 k-points) and 10 min (bands at 137 k-points) on 16 vCPUs (Intel Xeon).", "BoltzTraP2, band interpolation and Boltzmann transport, 2 runs (41 atoms, 4 bands): 10 s (324 irreducible k-points) and 12 s (108 irreducible k-points) on 4 vCPUs (AMD EPYC).", "BoltzTraP2, band interpolation and search for valleys (41 atoms, 4 bands, 55 irreducible k-points): 2 s on 4 vCPUs (AMD EPYC).", "Together these used 5.4 vCPU-hours."]}}